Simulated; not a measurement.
{"formula": "GaAlCr2O6", "space_group": "R3", "property": "spontaneous polarisation and its reversal", "method": {"name": "r²SCAN+U (U = 1 eV on Cr), by the Berry phase along a path from a relaxed non-polar structure, at 0 K", "program": "The DFT code, with our own scripts for that structure, the path, the branch and the barrier", "known_error": "In our tests on 22 ferroelectric phases, the polarisation at 0 K was typically 28% from the one measured at finite temperature and usually too high, by half or more in all five with barriers under 5 meV per atom. At worst it was 6.6 times the measured one in SrBi₂Ta₂O₉ and 3.5 times in Sn₂P₂S₆, or 1.9 and 2.3 times other published values, which we took up only after seeing those misses. No measurement tests the barrier or the field."}, "notes": ["The polarisation is the change from the reference, a non-polar structure halfway to the reversed crystal, on the one branch that the Berry phase follows over 7 points of a path from there to the crystal, which are interpolated and not relaxed. It is the charge that this route carries, and one that moves other atoms, or turns whole molecules, can give another size or the opposite sign.", "The reference was relaxed with its symmetry held, and is given with its own axes, origin and order of sites.", "The shifts of the crystal's sites run from the reference to the crystal, and are measured from the mean of the O atoms.", "The reference is the top of the path. Another route could be easier.", "The ideal field comes from the path's steepest slope of the energy against the polarisation, with the whole crystal turning over at once. Real crystals switch at far lower fields, by moving the walls between domains, if they don't break down first.", "Of four far references that were found, DFT was given only the two that a learned potential, PET-OMat, chose after relaxing each itself. No value here is the potential's.", "References were sought only in the crystal's primitive cell. An antipolar order that needs a larger cell wasn't tried, and could lie far lower, even below the crystal.", "The remaining notes are on the crystal's structure and ground state.", "In our tests on oxides, the gap in r²SCAN with a U missed measured ones by 0.5 eV on average, and was about as often too wide as too narrow.", "r²SCAN+U can choose the wrong magnetic order, or give one to a crystal that really has none."], "caution": "Some of these results are doubtful; see the notes after them.", "structure": {"cell": {"a": 4.944, "c": 13.372}, "sites": [["Ga", "3a", 0, 0, 0], ["Al", "3a", 0, 0, 0.4953], ["Cr", "3a", 0, 0, 0.2932], ["Cr", "3a", 0, 0, 0.796], ["O", "9b", 0.0318, 0.3501, 0.5588], ["O", "9b", 0.0386, 0.6726, 0.0618]], "relaxed_in": "r²SCAN+U (U = 1 eV on Cr)", "starting_structure": "a calculated one from the Alexandria database"}, "values": {"spontaneous_polarisation_μC_per_cm2": 99.0, "switching_barrier_upper_bound_meV_per_atom": 163, "polar_well_depth_upper_bound_meV_per_atom": null, "ideal_switching_field_upper_bound_MV_per_cm": 43.2, "its_components_along_the_axes_μC_per_cm2": {"c": -99.0}, "quanta_between_branches_μC_per_cm2": {"c": 227}, "shifts_along_the_polarisation_Å": {"Ga": 0.81, "Al": 0.87, "Cr1": 0.21, "Cr2": 0.21, "O1": 0.02, "O2": -0.02}, "reference_band_gap_eV": 2.45, "reference_energy_above_the_crystal_meV_per_atom": 163, "reference_structure": {"space_group": "R32", "cell": {"a": 5.048, "c": 13.492}, "sites": [["Ga", "3a", 0, 0, 0], ["Al", "3b", 0, 0, 0.5], ["Cr", "6c", 0, 0, 0.2488], ["O", "9d", 0.6426, 0, 0], ["O", "9e", 0.3453, 0, 0.5]]}}, "ground_state": {"method": "r²SCAN+U", "program": "dft", "energy_above_hull_meV_per_atom": 20, "magnetic_order": "ferromagnetic"}, "notes_on_the_results": {"notes": ["The path has a gap at every point that was calculated.", "Another reference, in space group R-3, lies 92.7 meV per atom above the crystal. It gives no polarisation, since the electrons' state and its Berry phase couldn't be followed smoothly to it.", "The lowest reference did relax, but we give no depth for the polar well where a calculation on its route failed or is in doubt.", "The search went on to far references, which take a large shear, or a shift of over 1.2 Å for some atom or 0.56 Å as a root mean square. Their paths' values are printed only for comparison, since a real crystal may well not switch by so long a route.", "A far one, in space group P-1, lies 548 meV per atom above the crystal. Its unrelaxed path's barrier is 548 meV per atom, and it carries 14.5 μC/cm².", "A far one, in space group P-1, lies 480 meV per atom above the crystal. Its unrelaxed path's barrier is 562 meV per atom, and it carries 99.0 μC/cm²."]}, "run_times": {"this_property": ["r²SCAN+U relaxation, 2 runs (10 atoms, 100 k-points, spin-polarised): 16 s (6 steps) and 20 s (10 steps) on 4 vCPUs (AMD EPYC).", "r²SCAN+U relaxation, 4 runs (10 atoms, spin-polarised): from 7 s (100 k-points, 2 steps) to 28 s (5×5×5 k-mesh, 14 steps) on 16 vCPUs (AMD EPYC), summing to 71 s.", "r²SCAN+U single point (10 atoms, 432 k-points, spin-polarised): 19 s on 4 vCPUs (AMD EPYC).", "r²SCAN+U single point, 3 runs (10 atoms, spin-polarised): from 8 s (432 k-points) to 17 s (392 k-points) on 16 vCPUs (AMD EPYC), summing to 40 s.", "r²SCAN+U single point with band energies, 9 runs (10 atoms, spin-polarised): from 7 s (432 k-points, bands at 19 k-points) to 27 s (392 k-points, bands at 656 k-points) on 16 vCPUs (AMD EPYC), summing to 2.3 min.", "r²SCAN+U single point with band energies, 2 runs (10 atoms, 432 k-points, spin-polarised): 17 s (bands at 15 k-points) and 23 s (bands at 13 k-points) on 4 vCPUs (AMD EPYC).", "r²SCAN+U single point with Berry-phase polarisation, 19 runs (10 atoms, spin-polarised): from 11 s (5×5×5 k-mesh) to 27 s (7×7×7 k-mesh) on 4 vCPUs (AMD EPYC), summing to 5.2 min.", "r²SCAN+U single point with Berry-phase polarisation, 19 runs (10 atoms, 8×8×8 k-mesh, spin-polarised): 15 to 36 s each on 16 vCPUs (AMD EPYC), summing to 8.9 min.", "The learned potential PET-OMat, screening of polarisation-switching paths (10 atoms, 4 paths): 20 s on 4 vCPUs (AMD EPYC).", "Together these used 4.0 vCPU-hours."]}}